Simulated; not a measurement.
{"formula": "Cs2Te", "space_group": "Pnma", "property": "Seebeck coefficient against doping and temperature", "of": {"carriers": "electrons"}, "method": {"name": "Boltzmann equation at a constant relaxation time, on HSE06's bands with spin–orbit coupling, as our own script fitted them to its levels and r²SCAN's", "program": "The DFT code and BoltzTraP2 26.3.1", "known_error": "In our only tests with gaps over 1 eV in r²SCAN, on three oxides and TiCoSb, whose gaps reach 2.2 eV, it fell short of all 14 measured coefficients, typically by a third. Our checks add no k-points between the lines that a note describes, so a value can occasionally be off by several times what they show, above all where many bands cross near an edge, as in a supercell."}, "notes": ["Each mass is that of one parabolic band with as many electrons and the same conductivity or Seebeck coefficient.", "The values without an axis are for grains of all orientations side by side.", "While one sign of carrier conducts, the coefficient depends on how the relaxation time changes with energy, and not on its length. The second set of values has scattering in proportion to the density of states, which in doped crystals missed measurements by more, nearly always falling short, and sometimes had the wrong sign.", "The highest power factor is sought among the dopings of 10¹⁷ to 10²¹ per cm³ that give the coefficient the carriers' own sign, and leave the Fermi level within 0.5 eV of the gap.", "Doping only moves the Fermi level in the static crystal's bands, which is crude at 10²¹ per cm³. Phonon drag and polarons are left out, and whether the crystal can be so doped or so heated isn't calculated.", "The remaining notes are on the crystal's structure and ground state.", "The gap in r²SCAN+rVV10 is typically 20 to 30% too narrow, by our tests.", "With spin–orbit coupling a gap in r²SCAN+rVV10 is usually too narrow, so it needn't be nearer the real one than the gap without."], "caution": "Some of these results are doubtful; see the notes after them.", "values": {"net_doping_per_cm3": [1e+18, 1e+19, 1e+20, 1e+21], "seebeck_coefficient_microvolt_per_K": {"300 K": [-331, -149, -48, null], "600 K": [-426, -235, -88, null], "900 K": [-485, -291, -125, null]}, "seebeck_coefficient_with_scattering_by_density_of_states_microvolt_per_K": {"300 K": [-284, -108, -33, null], "600 K": [-372, -183, -53, null], "900 K": [-426, -233, -70, null]}, "seebeck_coefficient_by_axis_microvolt_per_K": {"a": {"300 K": [-331, -148, -43, null], "600 K": [-421, -229, -84, null], "900 K": [-482, -289, -132, null]}, "b": {"300 K": [-329, -149, -52, null], "600 K": [-430, -240, -89, null], "900 K": [-488, -294, -120, null]}, "c": {"300 K": [-333, -150, -48, null], "600 K": [-425, -234, -88, null], "900 K": [-484, -290, -125, null]}}, "conductivity_over_relaxation_time_1e18_per_ohm_m_s": {"300 K": [0.097, 0.94, 8.5, null], "600 K": [0.091, 0.89, 8.4, null], "900 K": [0.086, 0.85, 7.8, null]}, "conductivity_over_relaxation_time_by_axis_1e18_per_ohm_m_s": {"a": {"300 K": [0.082, 0.8, 6.5, null], "600 K": [0.075, 0.74, 6.4, null], "900 K": [0.07, 0.69, 6.1, null]}, "b": {"300 K": [0.1, 1.0, 10, null], "600 K": [0.099, 0.98, 9.9, null], "900 K": [0.096, 0.95, 9.1, null]}, "c": {"300 K": [0.1, 1.0, 8.9, null], "600 K": [0.098, 0.97, 8.8, null], "900 K": [0.092, 0.91, 8.3, null]}}, "fermi_level_above_the_conduction_band_bottom_eV": {"300 K": [-0.03, 0.05, 0.25, null], "600 K": [-0.12, 0.01, 0.24, null], "900 K": [-0.24, -0.05, 0.21, null]}, "conductivity_mass_in_electron_masses": {"300 K": [0.29, 0.3, 0.33, null], "600 K": [0.31, 0.32, 0.34, null], "900 K": [0.33, 0.33, 0.36, null]}, "seebeck_mass_in_electron_masses": {"300 K": [0.28, 0.28, 0.35, null], "600 K": [0.29, 0.3, 0.33, null], "900 K": [0.31, 0.32, 0.34, null]}, "highest_power_factor_over_relaxation_time_1e10_W_per_m_K2_s": {"300 K": 2.1, "600 K": 6.7, "900 K": 12}, "doping_at_that_power_factor_per_cm3": {"300 K": 1e+19, "600 K": 6e+19, "900 K": 9e+19}, "seebeck_coefficient_at_that_power_factor_microvolt_per_K": {"300 K": -134, "600 K": -112, "900 K": -130}, "gap_of_these_bands_eV": 2.51}, "structure": {"cell": {"a": 8.351, "b": 6.056, "c": 11.527}, "sites": [["Cs", "4c", 0.0289, 0.25, 0.2012], ["Cs", "4c", 0.1921, 0.25, 0.5755], ["Te", "4c", 0.233, 0.25, 0.8969]], "relaxed_in": "r²SCAN+rVV10", "starting_structure": "a calculated one from the Materials Project"}, "ground_state": {"method": "r²SCAN+rVV10", "program": "dft", "energy_above_hull_meV_per_atom": 0, "magnetic_order": "none"}, "notes_on_the_results": {"notes": ["The bands are r²SCAN's, corrected by a fit to HSE06's own levels at 35 k-points. Near the edges the fit misses a point that is left out of it by about 6 meV, on average.", "The bands have a gap of 2.51 eV, against a gap of 2.30 eV in r²SCAN with spin–orbit coupling.", "Within 0.3 eV of their bottom, the conduction bands have minima at Γ (one valley).", "The sums count the calculated bands' states within 1.2 eV of the band edges, with BoltzTraP2's limit on the Fermi function's argument (fd._FD_XMAX) set to 60. For the second set, our script finds the mean squared velocity at each energy in bins of 0.005 meV, on up to eight randomly shifted k-meshes.", "BoltzTraP2 interpolated the bands from 184 k-points that symmetry leaves distinct, and misses further points near the edges by about 2 meV. The crystal's lattice planes lie up to 11.5 Å apart, so each k-point near a band edge was put on a line of 12 across the zone, at right angles to those planes. As a check, the sums were repeated with lines of half as many, and with a Fourier series that is smoother from one line to the next, each time with other random shifts. That changes the given tables of Seebeck coefficients and conductivities by 3% or less, with a coefficient's size taken as at least 86 μV/K and at most 500.", "A null Seebeck coefficient at one doping is where the Fermi level would lie over 0.5 eV beyond the gap, which wasn't calculated."]}, "run_times": {"this_property": ["r²SCAN single point, 2 runs (12 atoms): 14 s (16 k-points) and 22 s (72 k-points) on 4 vCPUs (AMD EPYC).", "r²SCAN single point with band energies (12 atoms, 16 k-points, bands at 42 k-points): 13 s on 16 vCPUs (AMD EPYC).", "r²SCAN single point with band energies (12 atoms, 16 k-points, bands at 4 k-points): 13 s on 4 vCPUs (AMD EPYC).", "r²SCAN+SOC single point with band energies, 6 runs (12 atoms, 16 k-points): from 12 s (bands at 20 k-points) to 35 s (bands at 5 k-points) on 16 vCPUs, summing to 2.2 min.", "Gaussian-process model of a hybrid's correction to the bands, 3 runs: 1 to 2 s each on 4 vCPUs (AMD EPYC), summing to 5 s.", "HSE06+SOC single point with band energies, 2 runs (12 atoms, 8 k-points, light settings): 3.0 min (bands at 12 k-points) and 3.7 min (bands at 18 k-points) on 32 vCPUs (Intel Xeon).", "r²SCAN+SOC single point with band energies, 2 runs (12 atoms, 16 k-points, bands at 59 k-points): 68 s to 1.9 min each on 16 vCPUs (Intel Xeon).", "BoltzTraP2, band interpolation and Boltzmann transport, 3 runs (12 atoms, 17 bands): from 10 s (184 irreducible k-points) to 15 s (135 irreducible k-points) on 4 vCPUs (Intel Xeon), summing to 38 s.", "BoltzTraP2, band interpolation and search for valleys (12 atoms, 17 bands, 72 irreducible k-points): 3 s on 4 vCPUs (Intel Xeon).", "Together these used 5.1 vCPU-hours."]}}